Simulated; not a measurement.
{"material": "amorphous HfSiO₄", "defect": "S in place of Hf", "method": "These results are calculated by density functional theory, in the hybrid HSE06 unless a key names another functional. The film is modelled by 6 periodic cells, with no surface, which were chosen from 8 for a low energy, a wide gap and few dangling bonds. First the learned potential PET-MAD-S 1.6 quenched them from the melt at about 70 K/ps, with springs to keep hot anions from pairing. r²SCAN then aged each by keeping whichever of over 100 local disturbances lowered it, and r²SCAN+rVV10 relaxed it to zero stress. Plain r²SCAN then relaxed its atoms once more. Each site is a random Hf atom of a cell. The film only relaxes about the defect, and isn't melted or annealed with it, so an impurity that was there during growth may be bonded otherwise. Our plane-wave PAW DFT code relaxed each charge at fixed volume and spin, first in r²SCAN (500 eV) from distorted starts and from the neighbouring charges' structures, and then in HSE06 (450 eV) from the best of those, at Γ. Spin–orbit coupling and zero-point motion are left out. Charged cells have Kumagai and Oba's correction, and vertical levels that of Gake et al., both in our own code, with the film's dielectric constants from perturbation theory in r²SCAN, at Γ in one to three of its cells.", "known_error": "In our tests, mostly on vacancies, H and main-group guests in oxides and nitrides, a site's thermodynamic level in HSE06 moved by 0.05 eV in VASP at the same structures (root mean square), by 0.2 in a cell four times as large, and by 0.2 with 60% more starts, which moved a mean of six sites by 0.1. Most hardly moved, and a few by 1 eV or more. Those starts moved HSE06's vertical levels by 0.4 eV, and formation energies in both HSE06 and r²SCAN by 0.2, apart from two sites in Si₃N₄. Where we compared them, HSE06's gaps of such cells lay from about 1.5 eV under measured ones (SiO₂ and AlN) to about 1 over (Nb₂O₅), so whether a level near an edge is in a real film's gap isn't settled.", "check_against_measurements": "In HSE06, eleven vertical levels in amorphous oxides were 0.9 eV from measured absorption, photoemission and detrapping energies (root mean square), which misses our bar of 0.6, though an absorption also has the attraction that these leave out. The error in a change was 1.2 eV, against 2.1 for predicting none. HSE06's thermodynamic levels in two silicate glasses failed against redox potentials in melts: under 80% of pairs were in order, and changes were worse than predicting none. A melt compensates each charge and these cells don't, and the errors follow the defect's charge, by about 1 eV for each unit.", "definitions": "A level is the Fermi level at which two relaxed charges are equal in energy, whatever barrier lies between them. A vertical level keeps the atoms of its first charge, and has no attraction between electron and hole. Each method's edges are its own highest filled and lowest empty levels of the same cell with nothing added. They can be tail states, and they and the film's own traps can lie on the miscoordinated atoms that a fast quench leaves. U is the level at which a charge gains an electron less that at which it loses one. It is given only at sites where every carrier is on or beside the defect, and the spin on the S changes in both steps with no bond between anions made or broken, so its mean needn't be the difference of the mean levels. A carrier counts as spread if under about half of it lies in a sphere of 15 atoms' volume. So small a cell can't hold a shallow, hydrogen-like state. A state with no unpaired electron is spin-restricted. Each method has its own state of each charge, which is the lowest that it found, except that one with a spread carrier has to be 0.7 eV lower to count, and one with a carrier trapped elsewhere 0.5 eV. Charges that weren't tried can be lower, as the film itself can trap further carriers. A bond is any contact within 0.45 Å of the covalent radii's sum that no third atom bridges at over 80°. Formation energies have the Fermi level at the method's own valence edge, and exchange atoms with orthorhombic S₈ and hcp Hf. They leave out what the glass itself gained, where undoing the defect shows a gain. If the S held all the change, its formal valence would be the charge plus 4. An atom's spin or share is that in its Voronoi cell.", "charges_tried": ["+2", "+1", "0", "−1"], "site": "1 of 6", "place_angstrom": [2.67, 8.62, 6.15], "bonds_of_the_Hf_that_was_there_in_r2scan": "O at 2.08, O at 2.09, O at 2.12, O at 2.14, O at 2.14, O at 2.21, O at 2.37, O at 2.40 Å", "the_host_cells_atoms_by_number_of_bonds_in_r2scan": {"Hf": {"5": 2, "6": 12, "7": 2, "8": 2}, "O": {"2": 36, "3": 31, "4": 5}, "Si": {"4": 17, "5": 1}}, "structure_before_relaxing_made_from_the_r2scan_host": {"lattice_angstrom": [[11.572, 0.355, 0.356], [0.357, 11.033, -0.283], [0.352, -0.285, 11.253]], "positions_angstrom": {"Hf1": [3.25, 3.2, 6.67], "Hf2": [8.77, 5.44, 6.01], "Hf3": [0.59, 6.2, 6.61], "Hf4": [2.84, 6.57, 9.41], "Hf5": [0.67, 9.71, -0.12], "Hf6": [3.5, 2.41, 3.36], "Hf7": [0.32, 1.63, 1.77], "Hf8": [6.57, 3.13, 6.55], "Hf9": [3.47, 0.75, 0.31], "Hf10": [0.49, 3.52, 4.79], "Hf11": [5.27, 6.72, 6.67], "Hf12": [10.59, 7.65, 10.1], "Hf13": [1.68, 0.74, 9.2], "Hf14": [11.48, 4.37, 10.07], "Hf15": [1.31, 0.48, 5.88], "Hf16": [6.05, 4.79, 9.26], "Hf17": [9.54, 1.51, 6.75], "O18": [0.95, 11.45, 3.17], "O19": [2.25, 2.2, 5.0], "O20": [1.36, 9.3, 1.7], "O21": [9.23, 7.22, 6.86], "O22": [10.44, 0.63, 1.52], "O23": [2.72, 4.37, 1.02], "O24": [3.57, 7.61, -0.39], "O25": [12.03, 2.6, 9.55], "O26": [6.79, 7.86, 6.3], "O27": [2.51, 6.87, 7.48], "O28": [1.27, 7.74, 10.05], "O29": [8.77, 8.81, 4.76], "O30": [7.35, 1.3, 6.93], "O31": [4.82, 6.25, 8.56], "O32": [0.79, 5.78, 1.98], "O33": [4.19, 7.6, 5.08], "O34": [7.98, 6.93, 1.69], "O35": [8.7, 7.55, 10.51], "O36": [-0.24, 2.93, 3.08], "O37": [8.14, 6.01, 4.29], "O38": [10.87, 5.4, 5.78], "O39": [4.35, 8.7, 7.47], "O40": [11.38, 2.32, 6.17], "O41": [5.96, 10.83, 7.88], "O42": [2.33, 1.64, 7.45], "O43": [4.88, 3.63, 7.69], "O44": [1.59, -0.82, 7.57], "O45": [10.54, 9.04, 8.75], "O46": [7.94, 2.31, 10.97], "O47": [0.63, 8.27, 6.69], "O48": [7.37, 4.51, 2.29], "O49": [1.61, 0.21, 11.35], "O50": [9.88, 5.38, 2.55], "O51": [4.13, 5.16, 5.46], "O52": [1.75, 9.58, 4.54], "O53": [8.53, -0.8, 2.84], "O54": [9.13, 0.39, 5.13], "O55": [3.86, 10.68, 9.33], "O56": [8.26, 9.83, 7.06], "O57": [7.31, 3.33, 8.68], "O58": [2.26, 4.65, 9.83], "O59": [8.8, 3.46, 6.42], "O60": [4.78, 4.02, 10.45], "O61": [3.35, 6.24, 2.9], "O62": [3.01, 2.12, 10.37], "O63": [1.59, 4.37, 6.51], "O64": [11.44, 6.11, 8.83], "O65": [4.05, 9.95, 0.64], "O66": [9.31, 1.62, 8.73], "O67": [11.15, 5.99, 11.46], "O68": [11.04, 9.53, 3.81], "O69": [12.18, 10.65, 9.55], "O70": [4.76, 1.98, 5.74], "O71": [7.08, 1.96, 2.25], "O72": [11.33, 11.1, 6.94], "O73": [7.05, 5.64, 10.69], "O74": [2.15, 4.15, 3.54], "O75": [9.59, 4.01, 9.84], "O76": [5.38, 1.24, 0.36], "O77": [3.33, -0.32, 5.83], "O78": [6.33, 10.63, 5.29], "O79": [10.3, 9.41, 0.4], "O80": [6.86, 3.3, 4.59], "O81": [6.02, 8.14, 0.68], "O82": [4.99, 3.48, 2.77], "O83": [5.7, 8.91, 9.7], "O84": [4.37, 0.65, 3.6], "O85": [2.46, 1.77, 1.84], "O86": [7.9, 0.17, 0.53], "O87": [1.85, 6.72, 5.0], "O88": [11.48, 3.96, 0.87], "O89": [6.81, 5.27, 6.91], "Si90": [6.59, 3.31, 3.01], "Si91": [7.07, 10.86, 6.71], "Si92": [3.26, 3.67, 10.72], "Si93": [2.26, 5.2, 2.3], "Si94": [9.12, -0.37, 1.41], "Si95": [0.91, 9.81, 3.16], "Si96": [11.12, 5.43, 1.56], "Si97": [4.96, 9.76, 8.54], "Si98": [8.31, 8.41, 6.26], "Si99": [9.52, 10.05, 4.04], "Si100": [4.74, 8.7, -0.11], "Si101": [7.26, 7.19, 0.26], "Si102": [11.75, 9.94, 8.05], "Si103": [6.94, 1.49, 0.7], "Si104": [8.58, 2.77, 9.56], "Si105": [3.35, 6.29, 4.53], "Si106": [4.61, 0.39, 5.17], "Si107": [8.31, 5.74, 2.7], "S108": [2.67, 8.62, 6.15]}}, "gap_in_hse06_ev": 5.88, "gap_in_r2scan_ev": 4.72, "levels": [{"charges": "+2/+1", "above_valence_edge_in_hse06_ev": 3.21, "below_conduction_edge_in_hse06_ev": 2.67, "above_valence_edge_in_r2scan_ev": 2.18}, {"charges": "+1/0", "above_valence_edge_in_hse06_ev": 1.16, "below_conduction_edge_in_hse06_ev": 4.72, "above_valence_edge_in_r2scan_ev": 0.48}, {"charges": "0/−1", "above_valence_edge_in_hse06_ev": 4.34, "below_conduction_edge_in_hse06_ev": 1.54, "above_valence_edge_in_r2scan_ev": 3.46}, {"charges": "+2/0", "above_valence_edge_in_hse06_ev": 2.18, "below_conduction_edge_in_hse06_ev": 3.69, "above_valence_edge_in_r2scan_ev": 1.33}], "vertical_levels": [{"from_charge": "+1", "to_charge": "+2", "above_valence_edge_in_hse06_ev": -0.36, "below_conduction_edge_in_hse06_ev": 6.23, "notes_on_hse06": ["Here it lies within the valence band."]}, {"from_charge": "+1", "to_charge": "0", "above_valence_edge_in_hse06_ev": 3.51, "below_conduction_edge_in_hse06_ev": 2.37}, {"from_charge": "−1", "to_charge": "0", "above_valence_edge_in_hse06_ev": 1.51, "below_conduction_edge_in_hse06_ev": 4.37}], "u_by_charge_in_hse06_ev": {"+1": -2.05, "0": 3.18}, "gained_by_the_glass_itself_in_r2scan_ev": 0.02, "states_in_hse06": [{"charge": "+2", "unpaired_electrons": 0, "lowest_of_the_charges_tried_at_fermi_levels": "below 2.18 eV", "formation_energy_in_r2scan_ev": 5.85, "correction_included_in_hse06_ev": 0.09, "bonds_of_the_added_S": "O at 1.43, O at 1.47, O at 1.49, O at 1.51 Å", "unpaired_electrons_tried_in_either_method": [0], "starts": {"HSE06": 1, "r²SCAN": 11}, "largest_force_ev_per_angstrom": 0.038, "relaxed_positions_of_atoms_that_moved_over_0.15_angstrom": {"Hf1": [3.02, 3.23, 7.05], "Hf2": [8.37, 5.54, 5.85], "Hf3": [-0.1, 6.13, 6.6], "Hf4": [2.94, 6.76, 9.28], "Hf5": [1.85, 9.46, 0.26], "Hf6": [3.62, 2.51, 3.9], "Hf7": [0.43, 1.62, 2.37], "Hf8": [6.32, 3.05, 6.41], "Hf9": [3.89, 1.18, 0.93], "Hf10": [0.42, 3.55, 5.08], "Hf11": [5.29, 7.13, 6.66], "Hf12": [10.83, 8.28, 10.12], "Hf13": [1.78, 1.01, 9.75], "Hf14": [11.52, 4.52, 9.57], "Hf15": [1.16, 0.6, 6.41], "Hf16": [6.09, 4.82, 9.09], "Hf17": [9.57, 1.78, 5.81], "O18": [1.18, 11.04, 4.07], "O19": [2.03, 2.26, 5.39], "O20": [1.79, 9.15, 2.2], "O21": [9.44, 7.25, 6.77], "O22": [10.6, 0.71, 2.28], "O23": [2.46, 4.58, 0.93], "O24": [3.49, 8.01, -0.44], "O25": [12.63, 3.15, 10.26], "O26": [7.13, 7.51, 6.06], "O27": [2.15, 7.34, 7.11], "O28": [1.47, 7.92, 9.96], "O30": [7.38, 1.28, 6.61], "O31": [4.72, 6.33, 8.42], "O32": [0.27, 5.5, 2.12], "O33": [4.0, 6.77, 5.27], "O34": [7.89, 6.74, 1.43], "O35": [9.01, 7.89, 10.69], "O36": [-0.74, 2.35, 3.94], "O37": [8.06, 5.92, 4.01], "O38": [10.42, 5.1, 6.0], "O39": [4.7, 8.84, 7.42], "O40": [11.27, 2.51, 6.73], "O41": [6.01, 11.12, 7.97], "O42": [2.33, 1.58, 7.85], "O44": [1.38, -1.36, 7.39], "O45": [10.47, 9.71, 8.88], "O47": [0.11, 8.16, 6.26], "O48": [6.71, 4.6, 2.22], "O49": [1.65, 0.09, 11.61], "O50": [9.39, 4.76, 2.16], "O51": [3.47, 4.29, 5.22], "O52": [1.99, 8.59, 4.93], "O53": [8.91, -1.3, 2.6], "O54": [9.15, 0.32, 4.64], "O55": [3.65, 10.6, 9.23], "O56": [8.12, 9.76, 7.06], "O58": [2.63, 4.85, 9.68], "O59": [8.3, 3.48, 5.81], "O60": [4.96, 4.3, 10.59], "O61": [2.84, 5.89, 3.08], "O62": [3.45, 2.19, 10.75], "O63": [1.11, 4.33, 7.25], "O64": [11.32, 6.6, 8.93], "O65": [3.99, 10.13, 0.63], "O66": [9.09, 1.2, 8.8], "O67": [11.19, 5.34, 11.33], "O68": [11.23, 9.27, 4.03], "O69": [12.09, 11.76, 8.86], "O70": [4.52, 1.89, 6.01], "O71": [7.28, 2.05, 2.23], "O72": [10.92, 11.23, 6.66], "O73": [7.24, 6.04, 10.14], "O74": [1.64, 3.63, 3.31], "O75": [9.77, 3.68, 9.31], "O76": [5.79, 0.92, 0.44], "O77": [3.01, -0.22, 5.95], "O78": [6.08, 10.48, 5.48], "O79": [11.07, 9.77, 0.42], "O80": [5.86, 3.18, 4.32], "O81": [6.08, 8.23, 0.54], "O82": [4.71, 2.81, 2.12], "O83": [5.78, 9.19, 9.7], "O84": [4.37, 0.67, 3.84], "O85": [2.51, 1.52, 2.38], "O86": [8.5, 0.34, 0.61], "O87": [1.31, 5.73, 5.12], "O88": [11.5, 3.43, 1.56], "O89": [6.58, 5.19, 6.85], "Si90": [6.22, 3.16, 2.73], "Si92": [3.43, 3.85, 10.78], "Si93": [1.77, 4.94, 2.32], "Si94": [9.64, -0.33, 1.53], "Si95": [1.14, 9.5, 3.62], "Si96": [10.85, 4.92, 1.53], "Si97": [4.97, 9.99, 8.54], "Si98": [8.45, 8.44, 6.2], "Si99": [9.71, 9.84, 3.86], "Si100": [4.85, 8.96, -0.15], "Si101": [7.39, 7.37, 0.04], "Si102": [10.69, 11.19, 8.28], "Si103": [7.3, 1.44, 0.71], "Si104": [8.57, 2.61, 9.42], "Si105": [2.91, 5.74, 4.7], "Si106": [4.39, 0.29, 5.4], "Si107": [8.01, 5.53, 2.44], "S108": [1.53, 8.48, 6.36]}}, {"charge": "+1", "unpaired_electrons": 1, "carriers": "on or beside the defect", "formation_energy_in_r2scan_ev": 8.03, "correction_included_in_hse06_ev": -0.12, "bonds_of_the_added_S": "O at 1.45, O at 1.50, O at 1.54, O at 2.09 Å", "atoms_with_most_spin": [{"atom": "S108", "spin": 0.38}, {"atom": "O27", "spin": 0.29, "from_the_added_atom_angstrom": 2.1, "bonds": "Hf at 1.98, S at 2.09, Hf at 2.26 Å"}], "unpaired_electrons_tried_in_either_method": [1], "starts": {"HSE06": 1, "r²SCAN": 25}, "largest_force_ev_per_angstrom": 0.032, "relaxed_positions_of_atoms_that_moved_over_0.15_angstrom": {"Hf1": [3.02, 3.26, 7.09], "Hf2": [8.45, 5.58, 5.9], "Hf3": [0.03, 6.18, 6.69], "Hf4": [2.87, 6.64, 9.26], "Hf5": [1.86, 9.46, 0.16], "Hf6": [3.64, 2.55, 3.92], "Hf7": [0.42, 1.62, 2.41], "Hf8": [6.36, 3.07, 6.42], "Hf9": [3.88, 1.18, 0.98], "Hf10": [0.43, 3.58, 5.11], "Hf11": [5.32, 7.09, 6.72], "Hf12": [10.82, 8.25, 10.13], "Hf13": [1.79, 0.98, 9.73], "Hf14": [11.49, 4.48, 9.56], "Hf15": [1.19, 0.6, 6.41], "Hf17": [9.58, 1.81, 5.77], "O18": [1.12, 11.16, 3.97], "O19": [2.06, 2.3, 5.43], "O20": [1.71, 9.26, 2.07], "O21": [9.51, 7.33, 6.74], "O22": [10.56, 0.77, 2.24], "O23": [2.49, 4.6, 0.92], "O24": [3.47, 8.09, -0.52], "O25": [12.49, 3.04, 10.29], "O26": [7.16, 7.51, 6.09], "O27": [2.01, 6.93, 7.5], "O28": [1.4, 7.73, 10.13], "O30": [7.39, 1.29, 6.62], "O32": [0.33, 5.53, 2.13], "O33": [3.98, 6.81, 5.34], "O34": [7.89, 6.8, 1.49], "O35": [9.0, 7.91, 10.73], "O36": [-0.75, 2.42, 3.94], "O37": [8.11, 5.93, 4.06], "O38": [10.48, 5.15, 6.07], "O39": [4.75, 8.82, 7.4], "O40": [11.29, 2.49, 6.72], "O41": [5.98, 11.13, 7.94], "O42": [2.38, 1.59, 7.85], "O44": [1.46, -1.44, 7.23], "O45": [10.52, 9.65, 8.81], "O47": [0.29, 8.07, 6.0], "O48": [6.75, 4.64, 2.25], "O49": [1.65, 0.11, 11.57], "O50": [9.43, 4.82, 2.18], "O51": [3.57, 4.3, 5.25], "O52": [2.04, 8.77, 4.6], "O53": [8.86, -1.24, 2.54], "O54": [9.08, 0.39, 4.57], "O55": [3.62, 10.53, 9.19], "O56": [8.12, 9.78, 7.06], "O57": [7.31, 3.19, 8.55], "O58": [2.65, 4.67, 9.6], "O59": [8.35, 3.51, 5.84], "O60": [4.99, 4.25, 10.62], "O61": [2.91, 5.87, 3.11], "O62": [3.44, 2.15, 10.76], "O63": [1.09, 4.26, 7.29], "O64": [11.16, 6.54, 8.98], "O65": [4.02, 10.15, 0.62], "O66": [9.15, 1.15, 8.84], "O67": [11.23, 5.33, 11.34], "O68": [11.18, 9.39, 3.93], "O69": [12.18, 11.68, 8.7], "O70": [4.56, 1.9, 5.99], "O71": [7.28, 2.09, 2.21], "O72": [10.89, 11.2, 6.59], "O73": [7.28, 5.99, 10.2], "O74": [1.68, 3.65, 3.33], "O75": [9.75, 3.67, 9.28], "O76": [5.78, 0.96, 0.44], "O77": [3.02, -0.16, 5.87], "O78": [6.1, 10.49, 5.45], "O79": [11.05, 9.85, 0.34], "O80": [5.91, 3.2, 4.33], "O81": [6.05, 8.22, 0.52], "O82": [4.72, 2.87, 2.14], "O83": [5.82, 9.24, 9.69], "O84": [4.43, 0.71, 3.8], "O85": [2.51, 1.54, 2.41], "O86": [8.48, 0.38, 0.56], "O87": [1.38, 5.67, 5.14], "O88": [11.54, 3.47, 1.61], "O89": [6.63, 5.21, 6.9], "Si90": [6.24, 3.2, 2.74], "Si92": [3.46, 3.81, 10.79], "Si93": [1.82, 4.95, 2.33], "Si94": [9.63, -0.28, 1.48], "Si95": [1.08, 9.62, 3.49], "Si96": [10.9, 4.95, 1.55], "Si97": [4.97, 9.97, 8.52], "Si98": [8.47, 8.47, 6.18], "Si99": [9.65, 9.91, 3.8], "Si100": [4.84, 8.98, -0.19], "Si101": [7.39, 7.37, 0.07], "Si102": [10.71, 11.13, 8.21], "Si103": [7.29, 1.48, 0.7], "Si104": [8.58, 2.58, 9.4], "Si105": [2.96, 5.73, 4.73], "Si106": [4.43, 0.32, 5.36], "Si107": [8.04, 5.57, 2.49], "S108": [1.73, 8.43, 6.07]}}, {"charge": "0", "unpaired_electrons": 0, "carriers": "on or beside the defect", "lowest_of_the_charges_tried_at_fermi_levels": "above 2.18 eV and below 4.34 eV", "formation_energy_in_r2scan_ev": 8.51, "bonds_of_the_added_S": "O at 1.49, O at 1.54, O at 1.56 Å", "unpaired_electrons_tried_in_either_method": [0, 2], "starts": {"HSE06": 1, "r²SCAN": 41}, "largest_force_ev_per_angstrom": 0.016, "relaxed_positions_of_atoms_that_moved_over_0.15_angstrom": {"Hf1": [2.9, 3.82, 7.27], "Hf2": [8.28, 5.44, 5.77], "Hf3": [-0.21, 6.32, 6.52], "Hf4": [3.07, 6.48, 9.39], "Hf5": [1.79, 9.54, 0.04], "Hf6": [3.37, 2.53, 4.09], "Hf7": [0.39, 1.65, 2.35], "Hf8": [6.42, 3.01, 6.54], "Hf9": [4.15, 1.05, 1.41], "Hf10": [0.28, 3.66, 5.09], "Hf11": [5.14, 6.83, 6.86], "Hf12": [10.86, 8.3, 10.05], "Hf13": [1.84, 1.11, 9.73], "Hf14": [11.34, 4.56, 9.48], "Hf15": [1.34, 0.86, 6.44], "Hf16": [6.27, 4.77, 9.29], "Hf17": [9.58, 1.72, 5.72], "O18": [1.02, 11.24, 3.98], "O19": [2.01, 2.68, 5.66], "O20": [1.54, 9.43, 1.97], "O21": [9.31, 7.3, 6.64], "O22": [10.57, 0.72, 2.33], "O23": [2.53, 4.58, 0.95], "O24": [3.46, 8.09, -0.39], "O25": [12.29, 3.05, 10.14], "O26": [6.92, 7.35, 5.98], "O27": [3.05, 5.98, 7.49], "O28": [1.48, 7.74, 9.9], "O29": [8.61, 8.89, 4.64], "O30": [7.3, 1.15, 6.7], "O31": [5.06, 6.36, 8.91], "O32": [0.33, 5.56, 2.07], "O33": [4.1, 6.86, 5.18], "O34": [8.03, 7.04, 1.51], "O35": [9.01, 8.02, 10.62], "O36": [-0.8, 2.45, 3.88], "O37": [8.33, 6.07, 3.97], "O38": [10.36, 5.26, 5.83], "O39": [4.57, 8.61, 7.47], "O40": [11.29, 2.48, 6.66], "O41": [5.65, 11.03, 7.75], "O42": [2.49, 1.84, 7.88], "O44": [1.79, -1.12, 6.79], "O45": [10.59, 9.75, 8.83], "O46": [8.2, 2.58, 11.08], "O47": [0.53, 8.2, 6.28], "O48": [6.74, 4.91, 2.23], "O49": [1.46, 0.16, 11.5], "O50": [9.41, 4.88, 1.98], "O51": [3.6, 4.38, 5.23], "O52": [1.97, 8.75, 4.4], "O53": [8.89, -1.32, 2.5], "O54": [8.9, 0.38, 4.48], "O55": [3.37, 10.36, 9.16], "O56": [7.82, 9.59, 7.06], "O57": [7.22, 3.0, 8.7], "O58": [2.76, 4.47, 9.63], "O59": [8.5, 3.4, 6.17], "O60": [5.08, 4.12, 10.71], "O61": [2.83, 5.93, 3.1], "O62": [3.43, 2.04, 10.92], "O63": [0.74, 4.44, 7.27], "O64": [11.09, 6.67, 8.83], "O65": [4.04, 10.21, 0.61], "O66": [9.28, 1.21, 9.09], "O67": [11.3, 5.46, 11.27], "O68": [11.08, 9.43, 4.03], "O69": [12.3, 11.74, 8.48], "O70": [5.07, 1.94, 5.33], "O71": [7.33, 2.4, 2.43], "O72": [10.6, 11.23, 6.61], "O73": [7.46, 5.91, 10.35], "O74": [1.6, 3.7, 3.36], "O75": [9.58, 3.84, 9.21], "O76": [5.91, 1.23, 0.6], "O77": [3.13, 0.53, 5.16], "O78": [6.04, 10.38, 5.28], "O79": [11.05, 9.87, 0.31], "O80": [6.6, 3.92, 4.63], "O81": [6.09, 8.27, 0.45], "O82": [4.79, 3.12, 2.74], "O83": [5.71, 9.32, 9.67], "O84": [4.78, 0.46, 3.23], "O85": [2.48, 1.58, 2.48], "O86": [8.49, 0.56, 0.76], "O87": [1.38, 5.77, 5.2], "O88": [11.53, 3.51, 1.54], "O89": [6.69, 5.16, 7.15], "Si90": [6.35, 3.57, 3.05], "Si91": [6.84, 10.82, 6.66], "Si92": [3.56, 3.66, 10.88], "Si93": [1.81, 4.97, 2.32], "Si94": [9.64, -0.28, 1.52], "Si95": [0.97, 9.71, 3.45], "Si96": [10.91, 5.0, 1.45], "Si97": [4.76, 9.87, 8.48], "Si98": [8.19, 8.36, 6.09], "Si99": [9.54, 9.89, 3.8], "Si100": [4.83, 8.99, -0.2], "Si101": [7.47, 7.46, 0.06], "Si102": [10.76, 11.22, 8.2], "Si103": [7.4, 1.75, 0.93], "Si104": [8.59, 2.6, 9.51], "Si105": [2.97, 5.82, 4.72], "Si106": [4.71, 0.38, 4.84], "Si107": [8.11, 5.74, 2.42], "S108": [1.99, 8.54, 5.95]}}, {"charge": "−1", "unpaired_electrons": 1, "carriers": "on or beside the defect", "lowest_of_the_charges_tried_at_fermi_levels": "above 4.34 eV", "formation_energy_in_r2scan_ev": 11.97, "correction_included_in_hse06_ev": 0.38, "bonds_of_the_added_S": "O at 1.50, O at 1.56 Å", "atoms_with_most_spin": [{"atom": "S108", "spin": 0.62}, {"atom": "O52", "spin": 0.11, "from_the_added_atom_angstrom": 1.6, "bonds": "S at 1.56, Si at 1.68 Å"}, {"atom": "O44", "spin": 0.1, "from_the_added_atom_angstrom": 1.5, "bonds": "S at 1.50, Hf at 2.07 Å"}], "unpaired_electrons_tried_in_either_method": [1], "starts": {"HSE06": 1, "r²SCAN": 27}, "largest_force_ev_per_angstrom": 0.015, "relaxed_positions_of_atoms_that_moved_over_0.15_angstrom": {"Hf2": [8.78, 5.46, 6.16], "Hf3": [0.72, 6.12, 6.76], "Hf4": [2.98, 6.39, 9.42], "Hf5": [1.23, 9.41, -0.41], "Hf6": [3.52, 2.71, 3.31], "Hf7": [0.28, 1.84, 1.77], "Hf11": [5.34, 7.14, 6.83], "Hf14": [11.28, 4.41, 10.03], "Hf16": [6.04, 4.89, 9.12], "O18": [1.29, 11.13, 3.41], "O20": [1.36, 9.22, 1.5], "O21": [9.13, 7.27, 6.99], "O22": [10.42, 0.96, 1.61], "O24": [3.2, 8.3, -0.64], "O25": [11.94, 2.57, 9.78], "O26": [6.86, 8.01, 6.07], "O27": [2.57, 6.41, 7.58], "O28": [1.17, 7.38, 9.92], "O29": [9.07, 8.72, 4.75], "O30": [7.41, 1.32, 6.67], "O31": [5.01, 6.59, 8.74], "O32": [0.77, 5.99, 1.7], "O33": [4.46, 6.58, 5.2], "O34": [7.69, 6.84, 1.81], "O35": [8.68, 7.58, 10.74], "O36": [-0.46, 2.62, 3.32], "O38": [10.81, 5.37, 5.92], "O39": [4.53, 8.89, 7.46], "O41": [6.11, 10.97, 7.86], "O42": [2.26, 1.39, 7.45], "O43": [4.78, 3.87, 7.59], "O44": [1.49, -1.51, 6.1], "O45": [10.36, 9.32, 8.96], "O46": [8.03, 2.18, 11.01], "O47": [0.35, 8.03, 6.95], "O48": [7.63, 4.36, 2.38], "O50": [9.91, 5.65, 2.68], "O51": [3.7, 4.18, 4.9], "O52": [2.56, 8.74, 3.65], "O53": [9.08, -1.0, 2.82], "O54": [9.48, 0.24, 5.14], "O55": [3.96, 10.84, 9.33], "O56": [8.32, 9.91, 6.92], "O57": [7.07, 3.15, 8.76], "O58": [1.86, 4.62, 9.92], "O60": [4.28, 4.69, 10.11], "O61": [3.26, 6.0, 2.92], "O62": [3.11, 2.22, 10.31], "O63": [1.43, 4.07, 6.78], "O64": [11.14, 6.07, 8.83], "O65": [4.18, 10.1, 0.77], "O66": [9.18, 1.52, 8.67], "O67": [10.87, 5.93, 11.42], "O68": [11.45, 9.29, 4.02], "O69": [12.78, 10.32, 9.15], "O70": [4.84, 1.89, 6.06], "O72": [11.5, 11.11, 7.09], "O74": [1.69, 3.98, 3.15], "O75": [9.43, 3.93, 9.69], "O77": [3.26, -0.08, 5.44], "O79": [10.69, 9.61, 0.25], "O80": [6.65, 3.32, 4.59], "O81": [5.73, 7.91, 0.53], "O82": [5.09, 3.55, 2.48], "O83": [5.81, 9.16, 9.76], "O84": [4.62, 1.09, 3.6], "O86": [8.03, 0.06, 0.68], "O87": [1.74, 5.98, 4.98], "O88": [11.38, 4.01, 1.06], "O89": [6.84, 5.37, 7.14], "Si92": [3.05, 3.79, 10.64], "Si93": [2.09, 5.2, 2.17], "Si94": [9.44, -0.32, 1.4], "Si95": [1.22, 9.56, 3.03], "Si96": [11.01, 5.55, 1.55], "Si97": [5.07, 9.94, 8.55], "Si99": [9.93, 9.89, 4.06], "Si100": [4.69, 8.89, -0.17], "Si102": [11.61, 9.79, 8.06], "Si103": [7.05, 1.37, 0.77], "Si104": [8.45, 2.65, 9.53], "Si105": [3.28, 5.73, 4.55], "Si106": [4.67, 0.55, 5.11], "S108": [2.94, 8.73, 5.16]}}]}